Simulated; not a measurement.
{"subject": "A step of wet etching: the Ge–Si bond of Ge(OH)₃–SiH₃, attacked in water by H₂O₂ with NH₃, as an oxidant, with 3 further water molecules", "context": "The cluster is a free molecule that stands for one site of SiGe, with no lattice to hold it. The etchant is met in the SC-1 clean. Clusters and etchants are crossed systematically, so this needn't be a workable etch, and one step's rate isn't a film's etch rate.", "cluster_smiles": "[OH][Ge:1]([OH])([OH])[SiH3:2]", "etchant_smiles": "[OH:3][OH:4].N", "numbered_atoms": "1 is the centre, 2 leaves it, and 3 or an atom like it attacks, and parts from 4. Protons on N, O, S and halogens are free to move, so the names are of the starting forms.", "total_charge": 0, "method": {"search": "A learned potential (OrbMol-v2), with a correction for the solvent that we fitted to DFT, searched at random for the complexes, intermediates and saddles, with protons passing directly or by way of the other molecules. It kept only paths on which the named etchant breaks the named bond, though a water may bind the centre too, and which leave the cluster's other bonds whole. So an attack by another of the molecules, on another bond or on a capping group may be faster. Most of that search ran on a quicker network that we taught to copy the potential, which then refined the lowest. All structures are closed shells, so no path by way of radicals, or of the solid's own electrons and holes, was searched.", "structures_and_vibrations": "B3LYP-D4 in PySCF, in a C-PCM continuum of water with SMD's radii (but at least 2 Å for metals), then converged the lowest candidates, followed each saddle downhill to both its ends by relaxations in short steps, and gave the vibrations, by differences of its forces. Its basis is def2-SVP on H to F, and def2-TZVP on heavier atoms without the main groups' f functions, with diffuse functions on N, chalcogens and halogens. Every structure, vibration and energy here is from DFT or beyond. ", "energies": "Final energies are single points by PySCF, in the def2-TZVPD basis with density fitting, in SMD's continuum of water at 25 °C, with SMD18's radii for Br and I and at least 2 Å for each metal. Elements past Kr have def2's scalar-relativistic core potentials, and there is no other relativity, no spin–orbit coupling and no counterpoise correction. The second continuum is C-PCM, with 1.2 times the van der Waals radii (1.32 Å for H, and at least 2.4 Å for metals) and no surface tensions. The values in a vacuum are on the same structures. There most ions with two or more negative charges don't bind their last electrons, which only the basis holds in. CCSD(T) is a composite estimate of its basis limit in a vacuum, with ωB97M-V's solvation energy added: Hartree–Fock in quadruple zeta, MP2's correlation extrapolated from triple and quadruple zeta (both by PySCF), and Psi4's DLPNO-CCSD(T) less its local MP2 in triple zeta, with its normal cut-offs, but for a tight one on pairs and looser ones on triples. The bases are jun-cc-pV(n+d)Z for H, B to F and Al to Cl, cc-pwCVnZ for the d block, and aug-cc-pwCVnZ less its highest diffuse shell for the heavier p block, with core potentials from Cu on. The d block's outer cores and the heavier p block's d shells are correlated, and other cores are frozen. On 14 small reactions of ours, the local approximation was 0.014 eV (0.6% of their mean size) from canonical CCSD(T) on average, and at most 0.04 eV (3%), and bound every complex a little too weakly.", "charges_and_bond_orders": "Charges, Wiberg's bond orders (both in intrinsic atomic orbitals) and frontier levels are ωB97M-V's in SMD. Atoms are numbered by their lines in that point's own structure, and angles are in degrees.", "free_energies": "A free energy adds to each method's energy the zero-point and thermal terms of a rigid rotor and harmonic oscillator, with Grimme's free-rotor entropy for soft modes, at 1 mol/L. Each state is the lowest arrangement that was found for it, with no symmetry number or entropy of conformers, so values are for one bond. Changes of conformer and of hydrogen bonds, the moves of protons away from an intermediate's centre or within the reactants' and products' complexes, and a metal's uptake of water are all taken to be fast.", "barriers_and_rates": "The barrier is the largest rise in free energy along the path, from the separate reactants, their complex, or any intermediate that is reached before that rise's top. B3LYP-D4, with estimated thermal terms, judges which minima off the path are so reached. But where such a minimum seemed deep enough to raise the barrier, and its way in lay within about 30 kJ/mol of that top, ωB97M-V at 25 °C settles it for all methods. Every method's barrier is along the path that is lowest by ωB97M-V, which needn't be its own lowest. Rates are Eyring's, with no tunnelling or recrossing. The continuum is that of pure water at 25 °C at every temperature, which is a rough stand-in for a hot or concentrated bath, and its own entropy is counted in the energy. Bringing molecules together costs a gas's entropy here, so a barrier from the separate reactants probably grows too fast with temperature, by roughly 15 kJ/mol in 100 K, and these rates give no reliable activation energy."}, "known_errors": "These calculations missed their check against measurements, in every method. On 31 measured rates of molecules in water, ωB97M-V's barriers are 13 kJ/mol (17%) off on average, which is over a hundredfold in rate. It orders 49 of 53 clearly different pairs of molecules' rates rightly, but its differences are about as far off as the measured ones are large. Against 19 etch rates of Si, Ge and their compounds, each taken as one site's barrier, it's 27 kJ/mol (30%) off, and orders only 16 of 21 clear pairs rightly, so it doesn't predict selectivities. Its 22 activation energies are 30 kJ/mol (51%) too low on average. No molecule tested an oxidation, fluoride's attack on Si, or any bond of Si or Ge but Si–O, and nothing tested HfO₂, ZrO₂, a low-k film or any III–V compound but AlN. For bonds of Ge, ωB97M-V rightly makes SiGe slower than Si in TMAH, but with a barrier 40 kJ/mol (46%) too high. That of Ge in H₂O₂ is 57 (83%) too high, which wrongly makes it slower than Si there, though it really etches far faster. In our oxidations by peroxides, ωB97M-V is on average 14 kJ/mol (about 12% of the barrier) above CCSD(T) at 100 highest saddles whose O–O is over 1.7 Å, by up to 49, but on average level with it at 292 shorter ones. So a barrier with a long O–O is probably too high, and its choice between two mechanisms with unlike O–O lengths is unreliable. The products' complex is the lowest oxidised form that was found, which may lie further steps beyond the last saddle. In our own tests, three new searches in place of the one, with an earlier and less thorough way of following them up, moved 102 barriers by 4 kJ/mol (6%) on average, 13 of them by over 10, and by at most 26. Converging and vibrating the structures again in a triple-zeta basis on every atom moved 21 smaller cases' barriers by 1.2 kJ/mol (1.4%) on average, and by at most 4. The forces leave out the grid's response. Adding it, on a finer grid, moved 34 structures' free energies by 0.3 kJ/mol on average (0.4% of a typical barrier), and by at most 3.", "separate_reactants": {"about": "The zero of every level is the cluster alone at 1 mol/L, and the etchant together with its waters at 1 mol/L, each in the continuum. That leaves out the coming together of NH₃ and H₂O₂ from a dilute bath, whose free energy is +3 kJ/mol by ωB97M-V at 1 mol/L, from three waters round each.", "cluster": {"centre": "Ge2", "centre's_charge": 1.35, "centre's_neighbours": [{"atoms": "Ge2–Si5", "group": "SiH₃, which leaves", "length_ang": 2.4, "bond_order": 0.9, "charge": 0.41}, {"atoms": "Ge2–O1", "group": "OH", "length_ang": 1.802, "bond_order": 0.75, "charge": -0.89, "hydrogen_bonds_accepted": 0, "angle_from_the_leaving_atom": 115}, {"atoms": "Ge2–O3", "group": "OH", "length_ang": 1.795, "bond_order": 0.76, "charge": -0.88, "hydrogen_bonds_accepted": 0, "angle_from_the_leaving_atom": 117}, {"atoms": "Ge2–O4", "group": "OH", "length_ang": 1.808, "bond_order": 0.73, "charge": -0.89, "hydrogen_bonds_accepted": 0, "angle_from_the_leaving_atom": 114}], "highest_filled_eV": -10.209, "lowest_empty_eV": 0.716}, "etchant_with_its_waters": {"molecules": "H₂O₂ + NH₃ + 3 H₂O", "highest_filled_eV": -10.094}}, "mechanism": "oxidation in several steps", "lowest_path_found": [{"point": "the reactants' complex", "molecules": "GeSiH₆O₃ + H₂O₂ + NH₃ + 3 H₂O", "free_energy_at_25_C_kJ_per_mol": {"ωB97M-V": 18.5, "PBE0-D3(BJ)": 15.7, "r²SCAN-D4": 12.2, "LC-ωPBE-D3(BJ)": 21.6, "ωB97M-V in C-PCM": 19.2}, "energy_without_thermal_terms_by_ωB97M-V_kJ_per_mol": -51.0, "centre": "Ge2", "centre's_charge": 1.3, "centre's_neighbours": [{"atoms": "Ge2–Si5", "group": "SiH₃, which leaves", "length_ang": 2.39, "bond_order": 0.93, "charge": 0.44}, {"atoms": "Ge2–O1", "group": "OH", "length_ang": 1.816, "bond_order": 0.72, "charge": -0.86, "hydrogen_bonds_accepted": 1, "angle_from_the_leaving_atom": 116}, {"atoms": "Ge2–O3", "group": "OH", "length_ang": 1.813, "bond_order": 0.73, "charge": -0.87, "hydrogen_bonds_accepted": 1, "angle_from_the_leaving_atom": 111}, {"atoms": "Ge2–O4", "group": "OH", "length_ang": 1.787, "bond_order": 0.81, "charge": -0.89, "hydrogen_bonds_accepted": 0, "angle_from_the_leaving_atom": 112}]}, {"point": "saddle 1", "what": "Between the two ends of its descents, Si5–O6 forms.", "unstable_mode_per_cm": "46i", "that_mode_mostly_changes": ["Si5–O6"], "free_energy_at_25_C_kJ_per_mol": {"ωB97M-V": 41.4, "PBE0-D3(BJ)": 41.9, "r²SCAN-D4": 32.5, "LC-ωPBE-D3(BJ)": 47.1, "ωB97M-V in C-PCM": 38.7}, "energy_without_thermal_terms_by_ωB97M-V_kJ_per_mol": -35.6, "centre": "Ge2", "centre's_charge": 1.31, "centre's_neighbours": [{"atoms": "Ge2–Si5", "group": "SiH₃(O), which leaves", "length_ang": 2.389, "bond_order": 0.89, "charge": 0.45}, {"atoms": "Ge2–O1", "group": "OH", "length_ang": 1.805, "bond_order": 0.75, "charge": -0.9, "hydrogen_bonds_accepted": 0, "angle_from_the_leaving_atom": 116}, {"atoms": "Ge2–O3", "group": "OH", "length_ang": 1.822, "bond_order": 0.71, "charge": -0.87, "hydrogen_bonds_accepted": 1, "angle_from_the_leaving_atom": 113}, {"atoms": "Ge2–O4", "group": "OH", "length_ang": 1.81, "bond_order": 0.74, "charge": -0.89, "hydrogen_bonds_accepted": 0, "angle_from_the_leaving_atom": 119}], "other_changing_bonds": [{"atoms": "Si5–O6", "length_ang": 2.407, "bond_order": 0.13}]}, {"point": "intermediate 1", "what": "an intermediate with the bond whole", "molecules": "GeSiH₇O₅⁻ + NH₄⁺ + 3 H₂O", "free_energy_at_25_C_kJ_per_mol": {"ωB97M-V": 26.2, "PBE0-D3(BJ)": 28.8, "r²SCAN-D4": 14.6, "LC-ωPBE-D3(BJ)": 51.2, "ωB97M-V in C-PCM": 23.1}, "energy_without_thermal_terms_by_ωB97M-V_kJ_per_mol": -43.3, "centre": "Ge2", "centre's_charge": 1.05, "centre's_neighbours": [{"atoms": "Ge2–Si5", "group": "SiH₃(O), which leaves", "length_ang": 2.738, "bond_order": 0.43, "charge": 0.82}, {"atoms": "Ge2–O1", "group": "OH", "length_ang": 1.875, "bond_order": 0.66, "charge": -0.88, "hydrogen_bonds_accepted": 1, "angle_from_the_leaving_atom": 122}, {"atoms": "Ge2–O3", "group": "OH", "length_ang": 1.872, "bond_order": 0.67, "charge": -0.87, "hydrogen_bonds_accepted": 1, "angle_from_the_leaving_atom": 122}, {"atoms": "Ge2–O4", "group": "OH", "length_ang": 1.86, "bond_order": 0.71, "charge": -0.92, "hydrogen_bonds_accepted": 0, "angle_from_the_leaving_atom": 115}]}, {"point": "held point 1", "what": "No clearly lower saddle was found for this part, in which Ge2–Si5 breaks. So B3LYP-D4 held that bond at a series of lengths, and relaxed each structure from its neighbour, starting from an arrangement that the learned potential had searched for. All of that scan lies under a minimum with the bond whole, in another arrangement, so this is that minimum, with the bond held. Any barrier between the two arrangements isn't counted.", "scan's_lengths_ang": [2.78, 2.79, 2.94, 3.1], "scan's_B3LYP-D4_energies_above_a_minimum_with_the_bond_whole_kJ_per_mol": [-6.7, -8.1, -24.6, -38.1], "free_energy_at_25_C_kJ_per_mol": {"ωB97M-V": 26.7, "PBE0-D3(BJ)": 29.3, "r²SCAN-D4": 15.0, "LC-ωPBE-D3(BJ)": 51.6, "ωB97M-V in C-PCM": 23.6}, "energy_without_thermal_terms_by_ωB97M-V_kJ_per_mol": -43.3, "centre": "Ge2", "centre's_charge": 1.05, "centre's_neighbours": [{"atoms": "Ge2–Si5", "group": "SiH₃(O), which leaves", "length_ang": 2.738, "bond_order": 0.43, "charge": 0.82}, {"atoms": "Ge2–O1", "group": "OH", "length_ang": 1.875, "bond_order": 0.66, "charge": -0.88, "hydrogen_bonds_accepted": 1, "angle_from_the_leaving_atom": 122}, {"atoms": "Ge2–O3", "group": "OH", "length_ang": 1.872, "bond_order": 0.67, "charge": -0.87, "hydrogen_bonds_accepted": 1, "angle_from_the_leaving_atom": 122}, {"atoms": "Ge2–O4", "group": "OH", "length_ang": 1.86, "bond_order": 0.71, "charge": -0.92, "hydrogen_bonds_accepted": 0, "angle_from_the_leaving_atom": 115}]}, {"point": "intermediate 2", "what": "an intermediate with the bond broken and nothing in its place", "molecules": "GeH₃O₃⁻ + SiH₄O₂ + NH₄⁺ + 3 H₂O", "free_energy_at_25_C_kJ_per_mol": {"ωB97M-V": -28.4, "PBE0-D3(BJ)": -13.8, "r²SCAN-D4": -25.1, "LC-ωPBE-D3(BJ)": 5.0, "ωB97M-V in C-PCM": -35.7}, "energy_without_thermal_terms_by_ωB97M-V_kJ_per_mol": -102.9, "centre": "Ge2", "centre's_charge": 0.79, "centre's_neighbours": [{"atoms": "Ge2–Si5", "group": "SiH₃(O), which leaves", "length_ang": 4.597, "bond_order": 0, "charge": 1.02}, {"atoms": "Ge2–O1", "group": "OH", "length_ang": 1.982, "bond_order": 0.57, "charge": -0.81, "hydrogen_bonds_accepted": 2, "angle_from_the_leaving_atom": 64}, {"atoms": "Ge2–O3", "group": "OH", "length_ang": 1.91, "bond_order": 0.68, "charge": -0.87, "hydrogen_bonds_accepted": 1, "angle_from_the_leaving_atom": 146}, {"atoms": "Ge2–O4", "group": "OH", "length_ang": 1.899, "bond_order": 0.68, "charge": -0.88, "hydrogen_bonds_accepted": 1, "angle_from_the_leaving_atom": 65}]}, {"point": "saddle 2", "what": "Between the two ends of its descents, Ge2–O6 forms, O6–O7 breaks, H20 moves from N8 to O9 and H24 moves from O9 to O7.", "unstable_mode_per_cm": "420i", "that_mode_mostly_changes": ["O6–O7", "Ge2–O6"], "free_energy_at_25_C_kJ_per_mol": {"ωB97M-V": 36.2, "PBE0-D3(BJ)": 29.0, "r²SCAN-D4": -5.0, "LC-ωPBE-D3(BJ)": 74.6, "ωB97M-V in C-PCM": 30.5}, "energy_without_thermal_terms_by_ωB97M-V_kJ_per_mol": -30.3, "centre": "Ge2", "centre's_charge": 1.03, "centre's_neighbours": [{"atoms": "Ge2–Si5", "group": "SiH₃(O), which leaves", "length_ang": 2.942, "bond_order": 0.24, "charge": 0.89}, {"atoms": "Ge2–O1", "group": "OH", "length_ang": 1.88, "bond_order": 0.65, "charge": -0.88, "hydrogen_bonds_accepted": 1, "angle_from_the_leaving_atom": 114}, {"atoms": "Ge2–O3", "group": "OH", "length_ang": 1.873, "bond_order": 0.66, "charge": -0.86, "hydrogen_bonds_accepted": 1, "angle_from_the_leaving_atom": 128}, {"atoms": "Ge2–O4", "group": "OH", "length_ang": 1.878, "bond_order": 0.66, "charge": -0.93, "hydrogen_bonds_accepted": 0, "angle_from_the_leaving_atom": 122}, {"atoms": "Ge2–O6", "group": "O(O)(Si)", "length_ang": 2.464, "bond_order": 0.24, "charge": -0.58, "hydrogen_bonds_accepted": 0, "angle_from_the_leaving_atom": 35}], "other_changing_bonds": [{"atoms": "O6–O7", "length_ang": 1.652, "bond_order": 0.79}]}, {"point": "the products' complex", "molecules": "GeSiH₉NO₄ + 4 H₂O", "free_energy_at_25_C_kJ_per_mol": {"ωB97M-V": -439.4, "PBE0-D3(BJ)": -414.9, "r²SCAN-D4": -433.7, "LC-ωPBE-D3(BJ)": -432.1, "ωB97M-V in C-PCM": -439.2}, "energy_without_thermal_terms_by_ωB97M-V_kJ_per_mol": -515.6, "centre": "Ge2", "centre's_charge": 1.7, "centre's_neighbours": [{"atoms": "Ge2–Si5", "group": "SiH₃(O), which leaves", "length_ang": 3.177, "bond_order": 0, "charge": 1.01}, {"atoms": "Ge2–O1", "group": "OH", "length_ang": 1.806, "bond_order": 0.73, "charge": -0.89, "hydrogen_bonds_accepted": 0}, {"atoms": "Ge2–O3", "group": "OH", "length_ang": 1.795, "bond_order": 0.74, "charge": -0.9, "hydrogen_bonds_accepted": 0}, {"atoms": "Ge2–O4", "group": "OH", "length_ang": 1.804, "bond_order": 0.71, "charge": -0.86, "hydrogen_bonds_accepted": 1}, {"atoms": "Ge2–O6", "group": "O(Si)", "length_ang": 1.881, "bond_order": 0.56, "charge": -0.98, "hydrogen_bonds_accepted": 1}, {"atoms": "Ge2–N8", "group": "NH₃", "length_ang": 2.09, "bond_order": 0.43, "charge": -0.74, "hydrogen_bonds_accepted": 0}]}], "barrier": {"at_25_C_kJ_per_mol": {"ωB97M-V": 64.6, "PBE0-D3(BJ)": 42.8, "r²SCAN-D4": 32.5, "LC-ωPBE-D3(BJ)": 74.6, "ωB97M-V in C-PCM": 66.2}, "range_over_the_methods_kJ_per_mol": 42.1, "that_range_as_percent_of_ωB97M-V's_barrier": 65, "by_ωB97M-V_it_runs": "from intermediate 2 to saddle 2", "its_parts_by_ωB97M-V_kJ_per_mol": {"energy_in_a_vacuum": 116.0, "the_continuum": -43.4, "zero_point_energy": -7.4, "thermal_enthalpy": 1.3, "minus_T_times_entropy": -2.0}, "the_same_rise_by_the_structures'_B3LYP-D4_kJ_per_mol": 50.6}, "rates": [{"celsius": 25, "barrier_by_ωB97M-V_kJ_per_mol": 64.6, "log10_of_the_rate_per_second_with_1_mol_per_L_of_etchant_with_its_parts_together": {"ωB97M-V": 1.5, "PBE0-D3(BJ)": 5.3, "r²SCAN-D4": 7.1, "LC-ωPBE-D3(BJ)": -0.3, "ωB97M-V in C-PCM": 1.2}}, {"celsius": 80, "barrier_by_ωB97M-V_kJ_per_mol": 64.3, "log10_of_the_rate_per_second_with_1_mol_per_L_of_etchant_with_its_parts_together": {"ωB97M-V": 3.4, "PBE0-D3(BJ)": 4.9, "r²SCAN-D4": 6.3, "LC-ωPBE-D3(BJ)": 0.2, "ωB97M-V in C-PCM": 3.1}}], "net_reaction": {"about": "That bond's reaction with the neutral reagent, between separate molecules in the continuum with no explicit water, each at 1 mol/L but for water, which is pure. The path's own products may differ from these, as by taking up water. Against eight measured equilibria, ωB97M-V's net reactions are 28 kJ/mol (109%) too favourable for the four in which HF replaces a borate's OH, and 6 (47%) off on average for the rest.", "smiles": "OO + [OH][Ge]([OH])([OH])[SiH3] >> O + [OH][Ge]([OH])([OH])[O][SiH3]", "free_energy_at_25_C_kJ_per_mol": {"ωB97M-V": -444.8, "PBE0-D3(BJ)": -425.0, "r²SCAN-D4": -436.9, "LC-ωPBE-D3(BJ)": -441.3, "CCSD(T)": -454.4, "ωB97M-V in C-PCM": -447.8}, "energy_without_thermal_terms_by_ωB97M-V_kJ_per_mol": -458.2}, "other_saddles_or_held_points": {"about": "These are the structures' own B3LYP-D4 energies, with no thermal terms, above the reactants' complex. None is on the paths above.", "list": [{"between": ["the products' complex", "intermediate 2"], "is_a_saddle": true, "energy_kJ_per_mol": -6.4, "changing_bonds_ang": ["Ge–O 2.40", "O–O 1.63"]}, {"between": ["the reactants' complex", "an adduct"], "is_a_saddle": true, "energy_kJ_per_mol": 27.4, "changing_bonds_ang": ["Ge–O 2.80", "O–H 1.25", "N–H 1.25"]}, {"between": ["intermediate 1", "an adduct"], "is_a_saddle": true, "energy_kJ_per_mol": 33.4, "changing_bonds_ang": ["Ge–O 2.88", "Si–O 2.38"]}, {"between": ["intermediate 2", "an adduct"], "is_a_saddle": true, "energy_kJ_per_mol": 57.9, "changing_bonds_ang": ["Ge–Si 2.43", "Ge–O 2.10", "Si–O 2.23"]}, {"between": ["the reactants' complex", "intermediate 2"], "is_a_saddle": true, "energy_kJ_per_mol": 73.9, "changing_bonds_ang": ["Ge–Si 2.40", "Si–O 3.29"]}]}, "starts_in_the_search": 20718, "series": ["Ge–SiH₃, with OH or SiH₃ on the centre, in which what changes is the number of SiH₃ groups on the centre", "Ge–SiH₃, with H or OH on the centre, in which what changes is the number of OH groups on the centre", "Ge–SiH₃, with OH or F on the centre, in which what changes is the number of F groups on the centre", "M(OH)₃–M′H₃, in which what changes is the elements M and M′", "Ge(OH)₃–SiH₃ with each etchant"], "structures_ang": {"the separate cluster": ["O -1.385 -1.308 1.090", "Ge -0.523 0.125 0.419", "O -1.978 1.059 -0.066", "O 0.119 1.086 1.810", "Si 1.091 -0.348 -1.293", "H -0.780 -2.038 1.298", "H -1.753 1.912 -0.469", "H 1.022 0.824 2.055", "H 0.416 -1.147 -2.342", "H 2.199 -1.111 -0.672", "H 1.572 0.945 -1.831"], "the reactants' complex": ["O -0.232 0.650 -1.381", "Ge -0.850 1.530 0.082", "O -0.089 0.643 1.469", "O -0.120 3.155 -0.048", "Si -3.225 1.616 0.340", "O 2.320 -0.262 0.461", "O 2.381 0.232 -0.895", "N 1.596 -2.770 0.154", "O -1.225 -1.894 1.409", "O -1.438 -1.792 -1.333", "O 2.611 2.941 -0.306", "H -0.653 -0.248 -1.448", "H 0.824 0.356 1.211", "H 0.867 3.120 -0.149", "H -3.525 2.263 1.638", "H -3.727 0.224 0.313", "H -3.780 2.402 -0.786", "H 2.080 -1.270 0.334", "H 1.417 0.343 -1.145", "H 0.697 -2.869 0.633", "H 1.440 -3.014 -0.827", "H 2.229 -3.474 0.539", "H -0.855 -0.988 1.545", "H -2.073 -1.897 1.877", "H -1.400 -1.918 -0.352", "H -0.894 -2.505 -1.701", "H 2.659 1.994 -0.573", "H 2.965 3.433 -1.062"], "saddle 1": ["O 1.587 -1.118 1.921", "Ge -0.170 -1.532 1.923", "O -0.459 -2.493 0.403", "O -0.087 -2.797 3.216", "Si -1.674 0.304 2.185", "O -0.849 0.488 -0.068", "O -1.520 -0.392 -1.015", "N -0.731 2.796 -1.387", "O 1.712 -2.534 -1.325", "O 1.747 0.197 -0.633", "O 1.930 2.315 -2.347", "H 1.809 -0.587 1.126", "H -0.950 -1.916 -0.229", "H -0.967 -3.037 3.547", "H -2.125 0.167 3.614", "H -0.986 1.614 2.152", "H -2.926 0.162 1.405", "H -1.465 2.876 -2.097", "H -2.464 -0.236 -0.833", "H 0.204 2.760 -1.849", "H -0.778 3.612 -0.769", "H -0.849 1.886 -0.816", "H 2.472 -2.993 -0.938", "H 0.988 -2.635 -0.660", "H 1.834 -0.710 -1.004", "H 0.766 0.303 -0.463", "H 1.990 2.007 -3.264", "H 1.960 1.493 -1.793"], "intermediate 1": ["O 1.498 -2.147 -0.278", "Ge 1.583 -1.028 1.224", "O 0.036 -1.809 1.930", "O 2.894 -1.889 2.224", "Si 1.859 1.689 1.018", "O -0.337 2.208 -0.542", "O 0.470 1.135 0.131", "N -0.806 -1.536 -1.756", "O -0.286 0.975 -3.036", "O -2.624 1.581 0.931", "O -2.304 -1.181 0.612", "H 2.264 -1.994 -0.853", "H -0.102 -1.515 2.844", "H 2.736 -2.846 2.269", "H 1.634 3.143 0.648", "H 3.232 1.451 0.504", "H 1.835 1.738 2.502", "H 0.168 3.027 -0.349", "H -0.666 -0.652 -2.289", "H 0.095 -1.817 -1.300", "H -1.500 -1.385 -0.987", "H -1.132 -2.275 -2.386", "H -0.318 1.539 -2.232", "H -0.982 1.322 -3.614", "H -1.884 1.926 0.386", "H -3.426 1.944 0.526", "H -2.450 -0.216 0.740", "H -1.488 -1.389 1.131"], "held point 1": ["O 1.498 -2.147 -0.278", "Ge 1.583 -1.028 1.224", "O 0.036 -1.809 1.930", "O 2.894 -1.889 2.224", "Si 1.859 1.689 1.018", "O -0.337 2.208 -0.542", "O 0.470 1.135 0.131", "N -0.806 -1.536 -1.756", "O -0.286 0.975 -3.036", "O -2.624 1.581 0.931", "O -2.304 -1.181 0.612", "H 2.264 -1.994 -0.853", "H -0.102 -1.515 2.844", "H 2.736 -2.846 2.269", "H 1.634 3.143 0.648", "H 3.232 1.451 0.504", "H 1.835 1.738 2.502", "H 0.168 3.027 -0.349", "H -0.666 -0.652 -2.289", "H 0.095 -1.817 -1.300", "H -1.500 -1.385 -0.987", "H -1.132 -2.275 -2.386", "H -0.318 1.539 -2.232", "H -0.982 1.322 -3.614", "H -1.884 1.926 0.386", "H -3.426 1.944 0.526", "H -2.450 -0.216 0.740", "H -1.488 -1.389 1.131"], "intermediate 2": ["O -0.570 -0.201 1.529", "Ge 1.177 0.475 2.176", "O 2.148 -1.142 1.870", "O 1.636 1.076 0.434", "Si -1.644 3.630 0.382", "O -0.802 2.377 -0.385", "O -1.657 1.200 -0.326", "N 1.612 -0.712 -1.644", "O 1.561 -3.039 0.026", "O -1.162 -2.482 0.159", "O -1.012 -0.161 -2.661", "H -1.191 -0.194 2.275", "H 2.429 -1.512 2.720", "H 0.955 1.709 0.133", "H -1.900 3.270 1.794", "H -0.705 4.767 0.261", "H -2.916 3.886 -0.328", "H 1.660 -1.658 -1.210", "H -1.217 0.644 0.423", "H 0.691 -0.589 -2.115", "H 1.686 0.000 -0.864", "H 2.371 -0.592 -2.319", "H 0.578 -3.018 0.051", "H 1.814 -2.400 0.744", "H -0.962 -1.661 0.682", "H -1.702 -3.029 0.748", "H -1.566 -0.955 -2.701", "H -1.312 0.314 -1.851"], "saddle 2": ["O 0.183 -2.266 0.991", "Ge 0.425 -0.679 1.969", "O 2.116 -0.438 1.200", "O 1.039 -1.419 3.582", "Si -1.868 1.163 1.877", "O -0.779 0.958 0.575", "O -1.315 1.904 -0.669", "N 0.032 -1.721 -1.737", "O -2.265 -0.114 -2.187", "O 2.279 0.014 -1.426", "O 1.133 2.459 -1.736", "H -0.647 -2.694 1.253", "H 2.575 0.302 1.629", "H 0.447 -1.168 4.308", "H -1.293 1.816 3.078", "H -2.886 2.100 1.334", "H -2.609 -0.060 2.273", "H 0.095 -2.540 -2.349", "H -0.414 2.115 -1.035", "H -0.839 -1.183 -1.947", "H 0.030 -2.016 -0.729", "H 0.864 -1.113 -1.869", "H -3.050 -0.463 -1.738", "H -1.969 0.657 -1.632", "H 3.183 -0.158 -1.731", "H 2.276 -0.165 -0.442", "H 1.630 1.608 -1.638", "H 1.625 3.102 -1.203"], "the products' complex": ["O -1.448 0.310 -2.282", "Ge -0.709 -0.193 -0.713", "O -0.522 -1.934 -0.317", "O -0.427 1.021 0.592", "Si 2.324 -1.040 -1.131", "O 1.023 -0.088 -1.440", "O 1.702 2.414 -2.249", "N -2.684 -0.213 -0.029", "O -1.668 -2.495 2.137", "O 1.877 2.539 0.513", "O -0.922 -0.024 3.068", "H -0.748 0.421 -2.944", "H -0.979 -2.192 0.520", "H 0.454 1.469 0.543", "H 2.521 -1.263 0.325", "H 3.523 -0.339 -1.661", "H 2.227 -2.362 -1.802", "H 1.394 1.490 -2.069", "H 0.915 2.885 -2.561", "H -3.251 -0.890 -0.547", "H -2.752 -0.452 0.964", "H -3.118 0.706 -0.151", "H -1.183 -3.199 2.593", "H -1.376 -1.654 2.570", "H 1.916 2.623 -0.469", "H 2.698 2.084 0.757", "H -0.687 0.399 2.203", "H -0.099 -0.022 3.580"]}, "run_times": ["search by a learned potential (OrbMol-v2) plus a model of solvation, 3 runs (28 atoms): 785 to 897 s each on 32 vCPUs (AMD EPYC, Intel Xeon).", "convergence of saddles, with the descents to their ends, by B3LYP-D4 in C-PCM water, in PySCF, 14 runs (28 atoms): 452 to 3,158 s each on 8 vCPUs (AMD EPYC, Intel Xeon).", "relaxation of the lowest candidates by B3LYP-D4 in C-PCM water, in PySCF, 8 runs (28 atoms): 428 to 3,390 s each on 8 vCPUs (AMD EPYC).", "vibrations by B3LYP-D4 in C-PCM water, in PySCF, 7 runs (28 atoms): 545 to 874 s each on 32 vCPUs (AMD EPYC, Intel Xeon).", "def2-TZVPD single points in PySCF, in four functionals in SMD water, and in ωB97M-V also in C-PCM and a vacuum, 21 runs (3 to 28 atoms): 18 to 1,591 s each on 4 vCPUs (AMD EPYC).", "search by a learned potential (OrbMol-v2) plus a model of solvation, 5 runs (11 to 28 atoms): 72 to 807 s each on 16 vCPUs (AMD EPYC).", "relaxed scan of a bond by B3LYP-D4 in C-PCM water, in PySCF (28 atoms): 184 s on 8 vCPUs (AMD EPYC).", "relaxation of the lowest candidates by B3LYP-D4 in C-PCM water, in PySCF, 9 runs (3 to 17 atoms): 17 to 307 s each on 4 vCPUs (AMD EPYC, Intel Xeon).", "vibrations by B3LYP-D4 in C-PCM water, in PySCF, 4 runs (3 to 12 atoms): 7 to 275 s each on 4 vCPUs (AMD EPYC).", "vibrations by B3LYP-D4 in C-PCM water, in PySCF, 2 runs (17 atoms): 131 to 151 s each on 16 vCPUs (Intel Xeon).", "search by a learned potential (OrbMol-v2) plus a model of solvation, 2 runs (3 to 4 atoms): 10 to 60 s each on 4 vCPUs (AMD EPYC)."]}